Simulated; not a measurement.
{"fragment": "CCHCH2CHCCHCO", "formula": "C7H5O", "face": "Pt(111)", "about": "Part of a network of reactions for the thermal atomic layer deposition of Pt on itself. The slab was cut from the crystal at rev-vdW-DF2's lattice (a = 3.954 Å), and is 6.8 Å thick, with its lowest 50% of atoms held. In rev-vdW-DF2's tests of this slab with Cl, CO and an adatom, a finer k-mesh than the energies' moved an energy of adsorption by up to 0.02 eV (1.5%), a wider cell (where the site was the same) by 0.03 eV (1.7%), and more held layers by 0.04 eV (2.7%), where the percentages are of those energies' mean size.", "method": "Plane-wave PAW DFT. rev-vdW-DF2 made the structures and vibrations, from starts that learned potentials proposed, and r²SCAN+rVV10, optB88-vdW and RPBE are single points on those structures. optB88-vdW is close kin to rev-vdW-DF2, so their agreement shows little, and RPBE has no dispersion, so it binds large fragments too weakly. A star marks what is adsorbed. Each fragment is alone in its cell on a clean face, where a film that grows is crowded and rough. Energies are electronic, with no zero-point energy unless they say so. The slab is Pt76, with its lowest 38 atoms held, in a cell of 1.29 nm² by 22.5 Å, with a dipole correction. Its k-mesh is 2×2 shifted for structures and 3×3 shifted for energies, which are extrapolated from a Gaussian smearing of 0.2 eV. Each energy had a search for lower electronic states. rev-vdW-DF2's also tested for a magnet, and the other methods have spin only where it found one. Free molecules and solids were relaxed in rev-vdW-DF2 too, in cells and meshes of their own, and each method has one cutoff for them and the slab. Atoms count as bonded within 1.22 times the sum of their covalent radii plus 0.1 Å, and hollows of different stacking aren't told apart. Wavenumbers are with the slab held still, so by the reduced mass the stretch of a bond to one of its atoms is too low, by up to about half where that atom is much the lighter.", "search": "The learned potential PET-MAD relaxed 112 starts, which were made by docking it at random sites. It then tried 96 changes to the lowest. Another learned potential relaxed 144 more starts. DFT relaxed 3 of the proposed structures.", "known_errors": ["Against 9 binding energies of H, O and small molecules on Ru, Rh and Ir, derived from measurements, the mean absolute error was 0.33 eV (29% of the mean size) in rev-vdW-DF2, 0.49 (43%) in r²SCAN+rVV10, 0.33 (29%) in optB88-vdW and 0.29 (25%) in RPBE. In rev-vdW-DF2, all of them were too strong. RPBE's error is mostly that of NH₃ and two alkanes, which it binds too weakly or not at all. In rev-vdW-DF2, 7 differences between them of over 0.2 eV (0.61 on average) were 25% off, and 100% had the right sign. So rev-vdW-DF2 missed our pass mark (0.2 eV and 25%, with differences under 50% off and 85% right in sign). Trends between faces are barely tested. No measured case had a halogen, a precursor or a large ligand, or was on Mo or a compound.", "A random 75 early fragments were searched again, about three times as hard and from another seed. In rev-vdW-DF2 that found a state over 0.1 eV lower (3% of a mean formation energy) in 6 of them, by at most 0.8 eV. The larger ones among them had had about 50 to 65 starts on PET-MAD, where later ones have 112."], "first_starts_that_became_something_else_on_PET-MAD": {"cyclo[C(CHCO)CCHCH2CH]*": 5, "cyclo[C(O)CCHCH2CHCCH]*": 2, "CHCCH2CHCCHCO*": 1, "cyclo[C(CO)CCHCH2CHCH]*": 1, "others": 4}, "formation_energy_eV": {"reaction": "7 CH4(g) + H2O(g) → CCHCH2CHCCHCO* + 12.5 H2(g)", "rev-vdW-DF2": 6.87, "r²SCAN+rVV10": 7.37, "optB88-vdW": 7.03, "RPBE": 9.67, "range": "2.80 eV, 36% of their mean size (0.50 eV without RPBE)", "signs": "agree"}, "in_rev-vdW-DF2": {"bonded": "C to 3 Pt; C to 1 Pt (×4); C to 2 Pt", "bonds_to_the_slab_Å": {"C1–Pt(s)": [1.97, 2.0, 2.12], "C2–Pt(s)": [2.19], "C7–Pt(s)": [2.1], "C9–Pt(s)": [2.03, 2.21], "C10–Pt(s)": [2.17], "C12–Pt(s)": [2.01]}, "own_bonds_Å": {"C1–C2": 1.41, "C2–C4": 1.51, "C4–C7": 1.53, "C7–C9": 1.47, "C9–C10": 1.43, "C10–C12": 1.5, "C12–O13": 1.2}, "bader_charge_e": -0.27, "bader_charges_e": {"C1": -0.24, "C2": -0.03, "C4": 0.06, "C7": -0.02, "C9": -0.14, "C10": -0.05, "C12": 0.94, "O13": -1.05}, "work_function_eV": {"clean": 5.95, "with_it": 5.24}, "d_band_centre_of_the_bonded_atoms_when_clean_eV": -2.18, "largest_move_of_a_slab_atom_Å": 0.2, "wavenumbers_cm-1": "68 157 215 223 292 309 340 376 418 434 445 464 547 567 590 612 737 835 851 869 896 957 978 1003 1094 1138 1177 1180 1242 1294 1346 1366 1405 1714 2856 2956 2972 3014 3031", "poses_and_their_eV_above_it_on_the_structures_mesh": [["C to 3 Pt; C to 1 Pt (×4); C to 2 Pt", 0.0], ["C to 3 Pt; C to 1 Pt (×4); C to 2 Pt", 0.2], ["C to 3 Pt; C to 1 Pt (×4); C to 2 Pt", 0.25]], "structure_Å": "C1 0.00 0.00 1.15; C2 -0.73 0.75 2.10; H3 -0.19 1.53 2.64; C4 -1.97 0.23 2.79; H5 -1.66 -0.19 3.77; H6 -2.64 1.08 3.01; C7 -2.77 -0.85 2.05; H8 -3.67 -1.11 2.62; C9 -2.01 -2.02 1.59; C10 -2.17 -3.34 2.11; H11 -2.88 -3.53 2.93; C12 -1.01 -4.28 2.05; O13 -0.55 -4.89 2.97; Pt(s) 1.67 0.18 0.12; Pt(s) -0.64 -1.61 0.15; Pt(s) -1.12 1.42 0.05; Pt(s) -3.35 -0.34 0.09; Pt(s) -3.01 -3.30 0.10; Pt(s) -0.35 -4.40 0.15"}, "run_times": ["a search for a fragment's poses with the learned potential PET-MAD (89 atoms): 893 s on 16 vCPUs (AMD EPYC).", "relaxations with a learned potential, and not DFT (89 atoms): 23 s on one shared H100.", "rev-vdW-DF2 relaxation of a slab, 4 runs (76 to 89 atoms): 85 to 409 s each on 16 vCPUs (AMD EPYC, Intel Xeon).", "rev-vdW-DF2 single point on a slab, with a search for lower electronic states, 3 runs (76 to 89 atoms): 46 to 974 s each on 16 vCPUs (AMD EPYC, Intel Xeon).", "r²SCAN+rVV10 single point on a slab, with a search for lower electronic states, 2 runs (76 to 89 atoms): 208 to 211 s each on 16 vCPUs (AMD EPYC).", "optB88-vdW single point on a slab, with a search for lower electronic states, 2 runs (76 to 89 atoms): 71 to 140 s each on 16 vCPUs (AMD EPYC, Intel Xeon).", "RPBE single point on a slab, with a search for lower electronic states, 2 runs (76 to 89 atoms): 78 to 81 s each on 16 vCPUs (AMD EPYC).", "rev-vdW-DF2 force constants of an adsorbate by finite differences in the DFT code, 3 runs (89 atoms): 487 to 1,268 s each on 16 vCPUs (AMD EPYC, Intel Xeon)."]}